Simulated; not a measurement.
{"formula": "Ba2Pd12P7", "space_group": "P-3", "property": "electric field gradients and quadrupole couplings", "method": {"name": "r²SCAN", "program": "dft", "known_error": "In our tests on 74 crystals, 83 quadrupole couplings of various elements lay typically 10% from the measured ones, and within 25% four times in five, though small ones can be far off."}, "notes": ["The gradients are for atoms at rest. Vzz is the tensor's principal value of largest size. A coupling is the size of eQVzz/h, for the isotope's tabulated quadrupole moment Q (Stone, IAEA, INDC(NDS)-0833, 2021). A site's number counts its element's sites in the structure's order."], "caution": "Some of these results are doubtful; see the notes after them.", "values": {"sites": {"Ba": {"Vzz_1e21_V_per_m2": 1.85, "asymmetry": 0.0, "Vzz_axis": "along c", "isotope": "137Ba", "quadrupole_coupling_size_MHz": 10.5, "highest_NQR_line_MHz": 5.27}, "Pd1": {"Vzz_1e21_V_per_m2": null}, "Pd2": {"Vzz_1e21_V_per_m2": null}, "P1": {"Vzz_1e21_V_per_m2": 2.5, "asymmetry": 0.0}, "P2": {"Vzz_1e21_V_per_m2": -3.47, "asymmetry": 0.62}}}, "structure": {"cell": {"a": 9.878, "c": 4.141}, "sites": [["Ba", "2d", "1/3", "2/3", 0.2501], ["Pd", "6g", 0.0525, 0.4309, 0.7491], ["Pd", "6g", 0.1031, 0.2418, 0.2646], ["P", "1a", 0, 0, 0], ["P", "6g", 0.1014, 0.6999, 0.747]], "relaxed_in": "r²SCAN", "starting_structure": "a guess, made by putting other elements into a known structure and scaling its cell"}, "ground_state": {"method": "r²SCAN", "program": "dft", "energy_above_hull_meV_per_atom": 64, "magnetic_order": "none"}, "notes_on_the_results": {"notes": ["In 10²¹ V/m², Vzz comes out as +2.93 (asymmetry 0.43) at Pd1 and +3.84 (asymmetry 0.27) at Pd2. That isn't given as a value, since it's what is left of large parts that cancel, on which our codes have disagreed.", "At P1 and P2, a coarser mesh of k-points may change the gradient by up to a quarter, or by 0.04 × 10²¹ V/m² where it is small."]}, "run_times": {"this_property": ["r²SCAN single point with electric field gradients, 2 runs (21 atoms): 19 s (300 k-points) and 70 s (648 k-points) on 16 vCPUs (Intel Xeon)."]}}